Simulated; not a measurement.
{"formula": "Al2SiO4F2", "space_group": "Pnma", "property": "lattice thermal conductivity", "of": {"temperature_K": 300}, "method": {"name": "the phonons' Boltzmann equation with three-phonon, four-phonon and isotope scattering, and wave-like tunnelling between branches, on forces from r²SCAN", "program": "The DFT code, phono3py 4.13 and FourPhonon 1.3, with our own scripts for the force constants", "known_error": "In our test of r²SCAN near 300 K on 44 crystals that are bonded in three dimensions, it lay typically 13% above single crystals' measured values and 50% above polycrystals', and one in ten was off by a factor of 2."}, "notes": ["The crystal is taken as perfectly ordered, and any mixing of its elements on one kind of site, as in a solid solution, would usually lower the conductivity, and greatly if their masses differ widely.", "The conductivity is a mean over directions, for the perfect lattice as it is at 0 K, whether or not that survives to this temperature.", "The force constants were fitted to the forces in 40 randomly displaced supercells, with Born charges found by perturbation theory with r²SCAN.", "The strongest bonds set the cubic forces' share, which says little of a loosely held atom.", "The carriers' medians are weighted by the heat that each mode carries, and that of the free path needn't be the product of the other two. These medians follow whichever modes still carry the heat, so more scattering can raise them.", "Branches are counted from the lowest at each wavevector.", "The phonons' mesh has 175 wavevectors, and a listed mode's share of the heat is that of all its equivalent wavevectors together. The modes nearest Γ also stand for the longer waves that the mesh misses, so their shares, and those of the lowest frequencies, depend on the mesh.", "Tunnelling between branches is in the conductivity, and is left out of the shares of the heat and of the medians.", "The grains' walls are taken to scatter every phonon. The values by axis within one grain have the bulk crystal's tunnelling.", "An element's sites are numbered in the order in which the structure lists them.", "Wavevectors q are in the reciprocal axes of the conventional cell.", "The remaining notes are on the crystal's structure and ground state.", "The gap in r²SCAN is typically 20 to 30% too narrow, by our tests."], "values": {"conductivity_W_per_m_K": 25, "conductivity_by_axis_W_per_m_K": {"a": 26, "b": 23, "c": 25}, "isotopically_pure_conductivity_W_per_m_K": 25, "conductivity_in_100_nm_grains_W_per_m_K": 13, "conductivity_by_axis_within_one_100_nm_grain_W_per_m_K": {"a": 13, "b": 12, "c": 14}, "frequency_below_which_heat_is_carried_in_100_nm_grains_cm-1": {"50%": 149, "90%": 374}, "percent_of_heat_by_the_lowest_three_branches_in_100_nm_grains": 52, "lattice_thermal_diffusivity_mm2_per_s": 9.0, "isochoric_heat_capacity_MJ_per_m3_K": 2.77, "heat_carriers": {"median_free_path_nm": 91, "median_speed_km_per_s": 5.0, "median_lifetime_ps": 15, "percent_of_heat_capacity_that_carries_half_the_heat": 0.83}, "frequency_below_which_heat_is_carried_cm-1": {"50%": 110, "90%": 277}, "percent_of_heat_by_frequency_cm-1": {"0 to 100": 43, "100 to 150": 29, "150 to 200": 12, "200 to 250": 6, "250 to 300": 3, "300 to 350": 2, "350 to 400": 2, "over 400": 4}, "percent_of_heat_by_branch": {"1": 28, "2": 21, "3": 22, "4": 4, "5": 3, "6": 1, "7 to 108": 20}, "modes_that_carry_the_most_heat": [{"branch": 3, "at": "q = (1/5, 0, 0)", "equivalent_wavevectors": 2, "frequency_cm-1": 74, "speed_km_per_s": 9.6, "lifetime_ps": 64, "percent_of_heat": 5.1}, {"branch": 1, "at": "q = (1/5, 0, 1/7)", "equivalent_wavevectors": 4, "frequency_cm-1": 66, "speed_km_per_s": 5.0, "lifetime_ps": 68, "percent_of_heat": 3.4}, {"branch": 1, "at": "q = (1/5, 1/5, 0)", "equivalent_wavevectors": 4, "frequency_cm-1": 64, "speed_km_per_s": 5.7, "lifetime_ps": 54, "percent_of_heat": 2.9}, {"branch": 3, "at": "q = (0, 0, 1/7)", "equivalent_wavevectors": 2, "frequency_cm-1": 88, "speed_km_per_s": 8.2, "lifetime_ps": 33, "percent_of_heat": 2.8}, {"branch": 3, "at": "q = (0, 1/5, 0)", "equivalent_wavevectors": 2, "frequency_cm-1": 72, "speed_km_per_s": 8.7, "lifetime_ps": 37, "percent_of_heat": 2.6}, {"branch": 1, "at": "q = (1/5, 1/5, 1/7)", "equivalent_wavevectors": 8, "frequency_cm-1": 77, "speed_km_per_s": 5.0, "lifetime_ps": 32, "percent_of_heat": 2.6}, {"branch": 3, "at": "q = (1/5, 1/5, 0)", "equivalent_wavevectors": 4, "frequency_cm-1": 100, "speed_km_per_s": 8.7, "lifetime_ps": 20, "percent_of_heat": 2.5}, {"branch": 2, "at": "q = (1/5, 1/5, 1/7)", "equivalent_wavevectors": 8, "frequency_cm-1": 88, "speed_km_per_s": 5.6, "lifetime_ps": 22, "percent_of_heat": 2.3}], "heat_capacity_weighted_anharmonic_linewidth_percent_of_frequency": 0.63, "cubic_forces_at_classical_thermal_displacements_percent_of_harmonic": 12, "four_phonon_percent_of_heat_carrying_phonons_scattering": 3, "tunnelling_percent_of_conductivity": 3}, "measured": ["Measured: thermal conductivity 23.4 W/(m K) (topaz, 273 K, mineral).", "Measured: thermal conductivity 17.7 W/(m K) (topaz, along c).", "Measured: thermal conductivity 23.4 W/(m K) (topaz, 273 K, natural mineral)."], "structure": {"cell": {"a": 8.796, "b": 8.392, "c": 4.652}, "sites": [["Al", "8d", 0.1306, 0.0829, 0.0966], ["Si", "4c", 0.4402, 0.25, 0.8976], ["O", "4c", 0.0317, 0.25, 0.296], ["O", "4c", 0.2559, 0.25, 0.9578], ["O", "8d", 0.0108, 0.5922, 0.2107], ["F", "8d", 0.2476, 0.5569, 0.9023]], "relaxed_in": "r²SCAN", "starting_structure": "a measured one from the Crystallography Open Database"}, "ground_state": {"method": "r²SCAN", "program": "dft", "energy_above_hull_meV_per_atom": 0, "magnetic_order": "none"}, "notes_on_the_results": {"notes": ["The conductivity would be 3% higher without four-phonon scattering, and unchanged in the relaxation-time approximation.", "Our own correction for the longest sound waves, which phono3py's mesh samples poorly, gives 16% of the conductivity.", "Tunnelling isn't calculated again for the mean values without four-phonon scattering, with one isotope of each element and in grains, but is held at 0.80 W/(m K).", "By the fitted force constants, the lowest optical mode at Γ is 154 cm⁻¹, with 81% of its kinetic energy on F and 11% on Al; and the lowest mode of the waves that double the cell, at q = (1/2, 0, 0), is 104 cm⁻¹, moving the atoms mostly along b, with 34% of its kinetic energy on O (17% on O3), 30% on Al, 22% on F and 14% on Si.", "A separate calculation of its harmonic spectrum, by frozen waves, found no imaginary mode at its own wavevectors."]}, "run_times": {"this_property": ["Drawing of randomly displaced supercells: 4 s on 4 vCPUs (AMD EPYC).", "r²SCAN single point, 44 runs: from 10 s (180 atoms, 1 k-point) to 58 s (180 atoms, 2×2×2 k-mesh) on 16 vCPUs (AMD EPYC), summing to 13 min.", "r²SCAN DFPT permittivity and Born charges with their ground state (36 atoms, 45 k-points, further k-points of its own for the field's response): 21 s on 16 vCPUs (AMD EPYC).", "phono3py and FourPhonon, phonon Boltzmann transport with three-phonon scattering and randomly sampled four-phonon processes, after a fit of force constants to given forces (36 atoms, 175 three-phonon q-points): 5.3 min on 16 vCPUs (Intel Xeon).", "Together these used 5.0 vCPU-hours."]}}